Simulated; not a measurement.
{"formula": "Nb2Sb2S7", "space_group": "Imm2", "property": "electric field gradients and quadrupole couplings", "method": {"name": "r²SCAN+rVV10", "program": "dft", "known_error": "In our tests on 74 crystals, 83 quadrupole couplings of various elements lay typically 10% from the measured ones, and within 25% four times in five, though small ones can be far off."}, "notes": ["The gradients are for atoms at rest. Vzz is the tensor's principal value of largest size. A coupling is the size of eQVzz/h, for the isotope's tabulated quadrupole moment Q (Stone, IAEA, INDC(NDS)-0833, 2021). A site's number counts its element's sites in the structure's order.", "Spin–orbit coupling is left out, which can move the gradients at and beside Sb. In our tests it moved some heavy elements' by next to nothing, and Bi's in Bi₂Se₃ by over half."], "caution": "Some of these results are doubtful; see the notes after them.", "structure": {"cell": {"a": 3.491, "b": 13.279, "c": 12.044}, "sites": [["Nb", "2a", 0, 0, 0], ["Nb", "2b", 0, 0.5, 0.2544], ["Sb", "4d", 0, 0.201, 0.5267], ["S", "2a", 0, 0, 0.5938], ["S", "4d", 0, 0.1147, 0.8455], ["S", "4d", 0, 0.3078, 0.1728], ["S", "4d", 0, 0.39, 0.5839]], "relaxed_in": "r²SCAN+rVV10", "starting_structure": "a calculated one from the Alexandria database"}, "values": {"sites": {"Nb1": {"Vzz_1e21_V_per_m2": -9.0, "asymmetry": 0.9, "isotope": "93Nb", "quadrupole_coupling_size_MHz": 69.6, "highest_NQR_line_MHz": 10.8}, "Nb2": {"Vzz_1e21_V_per_m2": 3.8, "asymmetry": 0.66, "isotope": "93Nb", "quadrupole_coupling_size_MHz": 29.4, "highest_NQR_line_MHz": 4.73}, "Sb": {"Vzz_1e21_V_per_m2": -21.2, "asymmetry": 0.36, "Vzz_axis": "at 46° to its shortest bond (to S)", "isotope": "121Sb", "quadrupole_coupling_size_MHz": 278, "highest_NQR_line_MHz": 81.5}, "S1": {"Vzz_1e21_V_per_m2": -3.71, "asymmetry": 0.4, "isotope": "33S", "quadrupole_coupling_size_MHz": 6.22, "highest_NQR_line_MHz": 3.19}, "S2": {"Vzz_1e21_V_per_m2": -4.33, "asymmetry": 0.11, "isotope": "33S", "quadrupole_coupling_size_MHz": 7.27, "highest_NQR_line_MHz": 3.64}, "S3": {"Vzz_1e21_V_per_m2": -13.6, "asymmetry": 0.24, "isotope": "33S", "quadrupole_coupling_size_MHz": 22.9, "highest_NQR_line_MHz": 11.5}, "S4": {"Vzz_1e21_V_per_m2": 7.56, "asymmetry": 0.49, "isotope": "33S", "quadrupole_coupling_size_MHz": 12.7, "highest_NQR_line_MHz": 6.59}}}, "ground_state": {"method": "r²SCAN+rVV10", "program": "dft", "energy_above_hull_meV_per_atom": 98, "magnetic_order": "none"}, "notes_on_the_results": {"notes": ["By Löwdin's projections, Sb's p orbital along the axis of Vzz holds 0.98 electrons, and the two across it 0.77 each on average. These counts move charge from anions to cations, so they compare only between sites with like neighbours, and to about 0.03 electron. In our tests such counts followed large changes of a gradient, but not always those of about 10%.", "Where the asymmetry is near 1, Vzz's sign and axis say little.", "The remaining notes are on the crystal's structure and ground state.", "In r²SCAN+rVV10, a gap as narrow as this crystal's is often half the real one, or less."]}, "run_times": {"this_property": ["r²SCAN+rVV10 single point with electric field gradients (11 atoms, 135 k-points): 45 s on 4 vCPUs (AMD EPYC).", "r²SCAN+rVV10 single point (11 atoms, 135 k-points): 41 s on 4 vCPUs (AMD EPYC).", "Together these used 5.7 vCPU-minutes."]}}